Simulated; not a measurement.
{"material": "amorphous Si₆₆Y₃₄ oxynitride with 58% N", "family": "silicate glasses and oxynitrides", "design": {"base": "Si", "second": "Y", "second_percent": 34, "third": null, "third_percent": 0, "fourth": null, "fourth_percent": 0, "nitrogen": 58}, "nominal_atomic_percent": {"N": 34.02, "O": 24.63, "Si": 27.29, "Y": 14.06}, "method": "One cell of this glass, which learned potentials quenched from the melt and DFT then relaxed. One cell's values scatter about the glass's. Springs kept the hot anions from pairing. So fast a quench leaves more disorder than a real glass has, and the composition may really crystallise or unmix. VASP then calculated the cells in r²SCAN+rVV10 at one k-point, without spin. A cell counts as relaxed if no force is over 0.15 eV/Å. A learned potential proposes how the ions follow a strain or a field, and directions in which it slides are pinned. That can leave one cell's modulus a fifth too high. The moduli are Voigt's averages, an upper bound. Neighbours are counted within 1.32 times the cation's usual distance to its three nearest anions, and their means are over the cations. The mean bond length averages each kind of bond's median. The formation energy is from the elements' crystals and molecules, whose runs had their own cutoff and k-meshes, with no correction. The electrons' responses are plain r²SCAN's. The spectrum is of independent electrons on a finer mesh, with the empty bands raised by HSE06's shift. Tauc's line is fitted where α is 30,000 to 200,000 per cm, and no gap is given where it ends well below the cells' lowest transitions. The index is at 633 nm, from ε∞ in a finite field, with that spectrum's dispersion.", "check_against_measurements": {"summary": "Against measurements on dense films and bulk glasses of oxides and oxynitrides, this method's mean error, and its root-mean-square error in a change, were: density 1% low and 5% (45 cases); Young's modulus 18% low and 21% (29 cases); index 1% high and 3% (34 cases); dielectric constant κ 3% low and 37% (76 cases); Tauc gap 13% low and 23% (31 cases, and 1 with no value). Over amorphous materials of all sorts, they were 1% high and 2% for 50 bond lengths, and 1% high and 13% for 53 coordination numbers. No formation energy or thermal conductivity was compared.", "properties": {"density": {"bar": "met", "least_change_taken_as_resolved": "12%"}, "Young's modulus": {"bar": "missed, with an error in a change of 21% (23% among films), against a bar of 11% and 64% for predicting no change", "least_change_taken_as_resolved": "26%"}, "refractive index": {"bar": "missed, with an error in a change of 4.1% among films, against a bar of 3.5% and 19% for predicting no change", "least_change_taken_as_resolved": "7%"}, "dielectric constant κ": {"bar": "missed, with an error in a change of 37% (45% among films), against a bar of 15% and 90% for predicting no change", "least_change_taken_as_resolved": "45%"}, "Tauc gap": {"bar": "missed, with an error in a change of 23%, against a bar of 9% and 39% for predicting no change", "least_change_taken_as_resolved": "26%"}, "mean bond length": {"bar": "missed, with an error in a change of 2.7% among films, against a bar of 2% and 22% for predicting no change", "least_change_taken_as_resolved": "4%"}, "mean coordination number": {"bar": "missed, with an error in a change of 13% (15% among films), against a bar of 10% and 69% for predicting no change", "least_change_taken_as_resolved": "17%"}}}, "atoms_in_the_cell": {"N": 34, "O": 24, "Si": 27, "Y": 14}, "density_g_per_cm3": 3.9, "youngs_modulus_gpa": 147.601, "mean_coordination": 4.78, "mean_bond_length_angstrom": 2.01, "formation_energy_ev_per_atom": -2.17, "static_dielectric_constant": 13.389, "refractive_index": 2.011, "tauc_gap_ev": 4.35, "bulk_modulus_gpa": 123.783, "shear_modulus_gpa": 56.714, "electronic_dielectric_constant": 3.916, "hse06_gap_between_levels_at_gamma_ev": 4.137, "failures": [], "structure_from_the_learned_potential": {"cubic_cell_side_angstrom": 10.692, "positions_angstrom": {"N": [[6.26, 6.961, 2.528], [6.177, 1.535, 9.445], [5.74, 4.974, 4.158], [10.283, 7.821, 4.376], [5.786, 4.31, 9.289], [8.543, 8.013, 2.466], [1.525, 10.007, 0.647], [1.833, 1.861, 9.935], [7.274, 7.04, 0.215], [5.979, 1.44, 2.815], [3.603, 8.455, 1.779], [0.957, 7.427, 1.84], [9.476, 10.535, 0.441], [10.547, 10.192, 3.015], [2.111, 8.754, 4.224], [8.478, 1.588, 7.161], [10.342, 5.434, 5.886], [3.515, 3.948, 5.309], [7.942, 10.367, 8.942], [4.119, 10.414, 3.69], [0.862, 2.925, 5.85], [9.282, 5.594, 9.763], [6.289, 2.719, 5.589], [4.058, 0.365, 0.745], [7.836, 6.779, 5.014], [4.475, 7.541, 4.488], [10.587, 10.224, 8.379], [2.828, 10.425, 8.752], [0.706, 1.673, 1.816], [0.142, 3.95, 3.345], [8.314, 2.731, 9.8], [6.318, 9.564, 1.362], [10.477, 3.724, 0.648], [4.804, 8.596, 10.006]], "O": [[5.454, 5.163, 6.787], [1.428, 8.102, 7.422], [8.861, 3.299, 5.064], [8.32, 9.919, 4.56], [2.838, 2.364, 7.499], [3.188, 2.001, 2.95], [1.795, 0.08, 6.566], [7.137, 6.548, 8.263], [6.549, 9.425, 6.634], [6.394, 3.549, 0.953], [1.793, 6.147, 4.107], [9.298, 8.135, 9.519], [9.419, 7.616, 6.964], [3.841, 5.961, 9.788], [3.998, 5.637, 2.294], [7.81, 4.198, 7.352], [2.213, 7.821, 10.031], [8.375, 5.283, 2.701], [8.732, 2.23, 2.308], [10.642, 3.763, 8.656], [2.492, 3.847, 0.774], [4.075, 7.594, 7.679], [2.205, 4.881, 7.506], [4.554, 0.458, 6.734]], "Si": [[6.558, 4.998, 7.99], [7.1, 8.11, 1.506], [3.656, 8.787, 3.513], [8.2, 6.89, 9.568], [4.384, 0.978, 2.467], [9.455, 6.834, 5.513], [1.096, 7.544, 3.552], [6.597, 3.074, 10.093], [1.289, 2.75, 0.558], [5.196, 4.079, 5.455], [4.99, 6.283, 3.419], [3.719, 7.526, 9.305], [7.837, 2.93, 6.302], [2.574, 0.37, 10.43], [9.573, 3.917, 9.881], [0.128, 0.022, 1.434], [2.042, 8.351, 0.933], [7.743, 6.637, 3.356], [7.794, 1.38, 8.746], [9.412, 9.814, 9.627], [10.195, 2.884, 2.205], [4.72, 9.394, 0.812], [1.411, 9.634, 7.926], [2.314, 3.611, 6.4], [9.382, 9.106, 3.568], [3.132, 0.731, 7.355], [10.428, 3.968, 5.007]], "Y": [[7.08, 3.378, 3.232], [2.671, 7.011, 5.924], [5.489, 5.691, 0.585], [7.419, 0.799, 1.087], [0.118, 6.069, 7.98], [0.234, 1.823, 7.812], [2.542, 4.188, 3.123], [5.591, 10.113, 8.559], [1.741, 0.386, 3.989], [5.998, 0.387, 4.89], [3.331, 3.887, 9.336], [6.048, 7.38, 6.203], [8.737, 9.743, 6.752], [9.886, 6.119, 1.36]]}}, "structure_relaxed_by_dft": {"cubic_cell_side_angstrom": 10.682, "positions_angstrom": {"N": [[6.253, 6.964, 2.518], [6.156, 1.531, 9.413], [5.732, 4.978, 4.147], [10.265, 7.814, 4.38], [5.781, 4.307, 9.28], [8.537, 8.006, 2.463], [1.521, 9.998, 0.651], [1.825, 1.847, 9.924], [7.247, 7.05, 0.194], [5.984, 1.446, 2.814], [3.592, 8.457, 1.788], [0.956, 7.42, 1.856], [9.468, 10.521, 0.458], [10.538, 10.197, 3.036], [2.106, 8.761, 4.234], [8.475, 1.577, 7.151], [10.339, 5.425, 5.895], [3.515, 3.94, 5.3], [7.939, 10.348, 8.942], [4.119, 10.416, 3.682], [0.867, 2.911, 5.803], [9.268, 5.576, 9.76], [6.29, 2.723, 5.579], [4.058, 0.371, 0.75], [7.832, 6.769, 5.007], [4.478, 7.546, 4.484], [10.584, 10.213, 8.393], [2.825, 10.413, 8.743], [0.711, 1.675, 1.828], [0.121, 3.999, 3.316], [8.305, 2.717, 9.791], [6.318, 9.565, 1.364], [10.468, 3.704, 0.636], [4.79, 8.587, 10.017]], "O": [[5.44, 5.161, 6.778], [1.432, 8.09, 7.412], [8.86, 3.292, 5.054], [8.3, 9.908, 4.552], [2.828, 2.364, 7.487], [3.187, 2.014, 2.941], [1.768, 0.092, 6.561], [7.134, 6.542, 8.249], [6.55, 9.407, 6.641], [6.375, 3.533, 0.948], [1.793, 6.145, 4.123], [9.309, 8.116, 9.531], [9.408, 7.598, 6.971], [3.832, 5.955, 9.766], [3.992, 5.64, 2.282], [7.801, 4.19, 7.346], [2.201, 7.812, 10.026], [8.346, 5.275, 2.679], [8.729, 2.227, 2.304], [10.648, 3.746, 8.644], [2.482, 3.856, 0.762], [4.077, 7.615, 7.683], [2.199, 4.885, 7.479], [4.539, 0.45, 6.715]], "Si": [[6.549, 4.994, 7.98], [7.099, 8.107, 1.495], [3.648, 8.787, 3.521], [8.197, 6.881, 9.564], [4.386, 0.989, 2.465], [9.447, 6.817, 5.516], [1.093, 7.55, 3.573], [6.584, 3.062, 10.074], [1.291, 2.739, 0.555], [5.195, 4.078, 5.444], [4.986, 6.289, 3.411], [3.709, 7.526, 9.305], [7.833, 2.917, 6.295], [2.574, 0.368, 10.43], [9.566, 3.902, 9.864], [0.131, 0.023, 1.449], [2.037, 8.349, 0.947], [7.731, 6.635, 3.349], [7.781, 1.366, 8.732], [9.407, 9.797, 9.634], [10.188, 2.884, 2.205], [4.718, 9.389, 0.828], [1.408, 9.618, 7.93], [2.308, 3.605, 6.378], [9.374, 9.095, 3.561], [3.122, 0.727, 7.348], [10.418, 3.976, 4.99]], "Y": [[7.086, 3.379, 3.235], [2.689, 6.979, 5.938], [5.481, 5.688, 0.582], [7.414, 0.806, 1.082], [0.129, 6.075, 7.988], [0.236, 1.813, 7.79], [2.545, 4.205, 3.109], [5.578, 10.082, 8.554], [1.757, 0.414, 3.997], [6.005, 0.378, 4.882], [3.319, 3.894, 9.31], [6.05, 7.371, 6.185], [8.729, 9.715, 6.738], [9.917, 6.065, 1.385]]}}, "run_times": ["melt and quench on the learned potential PET-MAD-S 1.6 (with VASP's single points, to correct its pressure), 6 runs (99 to 102 atoms): 5,504 to 9,431 s each on 4 vCPUs (AMD EPYC).", "r²SCAN+rVV10 relaxation in VASP, 6 runs (99 to 102 atoms): 319 to 901 s each on 16 vCPUs (AMD EPYC).", "r²SCAN response to a field in VASP, 4 runs (99 to 102 atoms): 713 to 2,649 s each on 16 vCPUs (AMD EPYC, Intel Xeon).", "r²SCAN+rVV10 force constants in VASP, 4 runs (99 to 102 atoms): 478 to 665 s each on 16 vCPUs (AMD EPYC).", "r²SCAN+rVV10 elastic constants in VASP, 6 runs (99 to 102 atoms): 788 to 1,939 s each on 16 vCPUs (AMD EPYC).", "HSE06 levels in VASP, 4 runs (99 to 102 atoms): 165 to 353 s each on 16 vCPUs (AMD EPYC).", "r²SCAN optical spectrum in VASP, 4 runs (99 to 102 atoms): 395 to 830 s each on 16 vCPUs (AMD EPYC, Intel Xeon)."]}